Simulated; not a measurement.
{"formula": "BaCu2Bi2", "space_group": "P4/nmm", "property": "optical response and colour of a metal", "method": {"name": "r²SCAN+rVV10", "program": "dft", "known_error": "In our tests on 21 metals, its reflectance near 633 nm missed the measured one by 4 percentage points in the median, but by 19 to 28 in copper, TiN and AuAl₂, and in an earlier test by 38 in VN."}, "notes": ["The spectrum is that of independent particles, without local fields or spin–orbit coupling. The free electrons' damping isn't calculated, but taken as 0.1 eV. The transitions between bands are smeared by 0.1 eV, and their lifetimes, which would smooth peaks and dips, are left out.", "A reflectance is a flat surface's at normal incidence, and the colour is that of its mirror reflection in daylight. They and ε are means over polarisations. The film is free-standing and has that mean ε, and the sunlight is AM1.5G. The sphere is far smaller than the wavelength, and a value for a range is a mean over photon energy. The dip is the lowest clear local minimum from 390 to 750 nm, and its place is only rough.", "r²SCAN+rVV10 puts the filled d bands of Cu too high, so any transitions from them begin too low, in a true metal by some tenths of an eV.", "The lowest plasmon is taken as the first energy at which ε₁ rises through zero with an ε₂ under 2, or under 5 if that zero is sharp. The strongest peak of energy loss can lie far higher. Over 8 eV ε₁ often grazes zero, so the plasmon can be many eV wide, and another zero could have counted. Its energy hasn't been tested against measurement."], "caution": "The crystal's structure or ground state is in some doubt; see the notes after the results.", "values": {"unscreened_plasma_energy_of_free_electrons_eV": 4.37, "least_unscreened_plasma_energy_over_polarisations_eV": 2.25, "polarisation_of_plasmon_and_onset": "across c", "lowest_plasmon_eV": 11.45, "interband_onset_eV": null, "reflectance_percent": {"450 nm": 51, "550 nm": 47, "633 nm": 44, "650 nm": 42}, "permittivity_at_633_nm": {"ε1": 9.8, "ε2": 15}, "dip_in_reflectance": {"wavelength_nm": 750, "reflectance_percent": 36}, "interband_ε2": {"0.5 eV": 50, "0.75 eV": 27, "1 eV": 15, "1.25 eV": 7.9, "1.5 eV": 5.7, "2 eV": 16, "3 eV": 14, "5 eV": 7.5}, "colour_CIELAB": {"L*": 74, "a*": 0, "b*": -3, "C*": 3}, "sunlight_absorbed_by_an_opaque_piece_percent": 48, "daylight_through_a_10_nm_film_percent": 26, "width_of_hyperbolic_range_eV": 0.06, "absorption_of_a_small_sphere_in_water_um2_per_um3": {"400 to 700 nm": 14, "700 to 1350 nm": 9.2}, "mean_interband_ε2_from_800_to_2500_nm": 18}, "structure": {"origin_choice": 2, "cell": {"a": 4.81, "c": 10.871}, "sites": [["Ba", "2c", 0.25, 0.25, 0.2371], ["Cu", "2a", 0.75, 0.25, 0], ["Cu", "2c", 0.25, 0.25, 0.6288], ["Bi", "2b", 0.75, 0.25, 0.5], ["Bi", "2c", 0.25, 0.25, 0.8753]], "relaxed_in": "r²SCAN+rVV10", "starting_structure": "a calculated one from the Open Quantum Materials Database"}, "ground_state": {"method": "r²SCAN+rVV10", "program": "dft", "energy_above_hull_meV_per_atom": 92, "magnetic_order": "none"}, "notes_on_the_results": {"notes": ["The free electrons' plasma energy is 4.37 eV (5.1 across c and 2.3 along c). The plasmon is given for light polarised across c, where the crystal conducts best. That polarisation's ε₁ first rises through zero at 1.60 eV, but with an ε₂ of 7.5 that is too damped to count as a plasmon. The lowest zero that is sharp, or has little loss, is the plasmon at 11.45 eV.", "Up to 8 eV, the mean ε₂ of the transitions between bands has a local peak of 17 at 2.6 eV. For light polarised across c, the ε₂ of the transitions between bands is already over 1 at 0.3 eV, the lowest energy that is looked at, so no onset is given. A clear window, in which it stays under 1 just above the plasmon, is looked for only where the plasmon lies under 5 eV.", "At 633 nm, depending on the polarisation, it reflects 43% across c and 46% along c, a contrast of 4 points by the unrounded values.", "Between 0.5 and 5 eV, a small sphere of it in water absorbs with its most prominent peak at 1.52 eV, where its cross-section for each volume is 15 μm² per μm³ and ε is −2.8 + 7.4i for the polarisation that absorbs most. By 5 eV that cross-section has risen further, to 64. The sphere's plasmon needs ε₁ near −3.5 and a small ε₂.", "From 1.29 eV to 1.35 eV the crystal is hyperbolic: ε₁ is negative for one polarisation and positive for another, and in both larger in size than ε₂. The loss matters least at 1.31 eV, where ε is −11 + 9.5i across c and 5.7 + 4.9i along c. Its lower end is set by the positive ε₁, and just beyond it ε is 4.9 + 5.2i along c. Its upper end is set by the negative ε₁, and just beyond it ε is −8.7 + 8.8i across c.", "The remaining notes are on the crystal's structure and ground state.", "Learned potentials relaxed some other structures of this formula and put them higher, and DFT didn't calculate them, so one may still be lower."]}, "run_times": {"this_property": ["r²SCAN+rVV10 single point with independent-particle optics (10 atoms, 256 k-points, 128-point k-mesh for the optics, 160 bands, k·p interpolation between the k-points): 1.9 min on 4 vCPUs (AMD EPYC)."]}}